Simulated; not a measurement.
{"formula": "Mg4In5Sn", "space_group": "P4/mmm", "property": "Bader charges", "method": {"name": "r²SCAN, with Bader's analysis of the density", "program": "our DFT code", "known_error": "In our tests on over 100 crystals, our DFT code's and VASP's mean charges of an element differed by 0.01 e in the median, and by about 0.3 e at most, in perchlorates, where our DFT code's match a calculation with all the electrons."}, "notes": ["Sites are numbered by element in the order of the structure's list, and are given only where an element's atoms differ by 0.05 e or more.", "A Bader charge is not an oxidation state: in a salt it's usually smaller, and in an alloy it also counts how the atoms share the space.", "Our own script averages the atoms' charges, and gives any maximum of the density on a bond between two like atoms of a non-metal or metalloid to those atoms.", "Electrons between the atoms, as in an electride, count as an atom's unless the density has a maximum there.", "The values leave out spin–orbit coupling."], "caution": "The crystal's structure or ground state is in some doubt; see the notes after the results.", "values": {"mean_charges_e": {"Mg": 1.4, "In": -1.11, "Sn": -0.06}, "charges_of_unlike_sites_e": {"In1": -1.41, "In2": -1.44, "In3": -0.62}, "mean_basin_volumes_Å3": {"Mg": 8.4, "In": 34.9, "Sn": 27.5}}, "structure": {"cell": {"a": 3.239, "c": 22.449}, "sites": [["Mg", "2g", 0, 0, 0.0971], ["Mg", "2g", 0, 0, 0.2904], ["In", "1c", 0.5, 0.5, 0], ["In", "2h", 0.5, 0.5, 0.1939], ["In", "2h", 0.5, 0.5, 0.388], ["Sn", "1b", 0, 0, 0.5]], "relaxed_in": "r²SCAN", "starting_structure": "a calculated one from the Alexandria database"}, "ground_state": {"method": "r²SCAN", "program": "our DFT code", "energy_above_hull_meV_per_atom": 70, "magnetic_order": "none"}, "notes_on_the_results": {"notes": ["The remaining notes are on the crystal's structure and ground state.", "The crystal's relaxation moved far from the starting structure."]}, "run_times": {"this_property": ["Our DFT code, r²SCAN single point with Bader charges (10 atoms, 484 k-points): 32 s on 4 vCPUs (AMD EPYC)."]}}